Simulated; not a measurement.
{"formula": "Ca6SiN2", "space_group": "C2/m", "property": "electric field gradients and quadrupole couplings", "method": {"name": "r²SCAN+rVV10", "program": "dft", "known_error": "In our tests on 74 crystals, none a known magnet or with a U, 83 quadrupole couplings lay typically 10% from the measured ones, but small ones can be far off, and in four salts with nearly degenerate d orbitals Fe's Mössbauer splittings were mostly 1.6 to 3 times too large."}, "notes": ["The gradients are those of the magnetic state, whose order, uneven filling of the orbitals or slight distortion can give a site a gradient or an asymmetry that the structure's symmetry forbids."], "caution": "Some of these results are doubtful; see the notes after them.", "values": {"sites": null}, "structure": {"cell": {"a": 12.381, "b": 4.91, "c": 8.722, "beta": 121.36}, "sites": [["Ca", "4i", 0.0245, 0, 0.6854], ["Ca", "4i", 0.2872, 0, 0.4155], ["Ca", "4i", 0.3386, 0, 0.8951], ["Si", "2a", 0, 0, 0], ["N", "4i", 0.1778, 0, 0.5859]], "relaxed_in": "r²SCAN+rVV10", "starting_structure": "a calculated one from the Alexandria database"}, "ground_state": {"method": "r²SCAN+rVV10", "program": "dft", "energy_above_hull_meV_per_atom": 89, "magnetic_order": "ferromagnetic", "kind_of_order_is_decided_in_this_method": false}, "notes_on_the_results": {"notes": ["The gradients are for atoms at rest. Vzz is the tensor's principal value of largest size, in 10²¹ V/m², and η its asymmetry. C_Q is the size of eQVzz/h, for ¹⁴N, which has spin 1 and Q = +20.44 mb (Stone, IAEA, INDC(NDS)-0833, 2021). A site's number counts its element's sites in the structure's order. None is given as a value, since a gradient at N didn't settle.", "The gradient at N didn't settle, since its Vzz of about −0.87 changes by 0.24 on a coarser mesh of k-points.", "Vzz at other sites: Ca1 +5.15, Ca2 +6.05 (with η = 0.87, so of unsure sign), Ca3 +3.96 (with η = 0.91, so of unsure sign), Si +3.13.", "At another element's site that isn't called unsure, a coarser mesh of k-points may change the gradient by up to a quarter, or by 0.04 × 10²¹ V/m² where it is small.", "The remaining notes are on the crystal's structure and ground state.", "The magnetic order is undecided, since a rougher run with opposed spins, which are slight within the atomic spheres, ended near or below parallel spins and wasn't followed up. DFT often gives a metal weak moments that the real one lacks, so this one's may not be real."]}, "run_times": {"this_property": ["r²SCAN+rVV10 single point with electric field gradients (9 atoms, 1,944 k-points, spin-polarised): 9.5 min on 32 vCPUs (Intel Xeon).", "r²SCAN+rVV10 single point with electric field gradients (9 atoms, 882 k-points, spin-polarised): 4.3 min on 16 vCPUs (Intel Xeon).", "Together these used 6.2 vCPU-hours."]}}